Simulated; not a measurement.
{"formula": "CsPbBr3", "space_group": "Pnma", "property": "relaxed structure and ground state", "method": {"name": "BEEF-vdW", "program": "VASP 6.6.1", "in_general": "The crystal is relaxed with density functional theory in VASP, a plane-wave PAW code, using BEEF-vdW, a nonlocal van der Waals functional that was trained on molecules, solids and surfaces, with spin. DFT starts from a learned potential's guess (PET-MAD or PET-OMat) where that lies near the starting structure, and from the starting structure too where the guess goes far. A few collinear magnetic orders are tried wherever a moment survives, and the relaxation keeps the starting symmetry unless such an order lowers it. All this is at 0 K, for perfectly ordered crystals, without zero-point energy, spin–orbit coupling or a Hubbard U. VASP gives the energies, forces and stresses, and our own optimiser moves the atoms and the cell, with the stress corrected for the finite cutoff.", "caveats": ["Spin–orbit coupling, which is left out, may narrow this gap. In our tests on 186 insulators with lead, pooled over methods from PBE and r²SCAN to hybrids and G₀W₀, it took 0.3 eV off the gap in the median, and up to 1.4."]}, "structure": {"cell": {"a": 8.589, "b": 12.052, "c": 8.346}, "sites": [["Cs", "4c", 0.055, 0.25, 0.4852], ["Pb", "4a", 0, 0, 0], ["Br", "4c", 0.4904, 0.25, 0.5707], ["Br", "8d", 0.2037, 0.5365, 0.7011]], "relaxed_in": "BEEF-vdW", "starting_structure": "a measured one from the Crystallography Open Database", "before_relaxation": {"space_group": "Pnma", "cell": {"a": 8.244, "b": 11.735, "c": 8.198}, "sites": [["Cs", "4c", 0.031, 0.25, 0.493], ["Pb", "4a", 0, 0, 0], ["Br", "4c", 0.4963, 0.25, 0.5455], ["Br", "8d", 0.2065, 0.5239, 0.7061]]}}, "values": {"volume_Å3_per_atom": 43.2, "density_g_per_cm3": 4.46, "formation_energy_eV_per_atom": -1.387, "band_gap_eV": 2.34, "least_direct_gap_eV": 2.34, "magnetic_order": "none"}, "measured": ["Measured at an unlisted temperature: a = 8.244 Å, b = 11.735 Å and c = 8.198 Å (Stoumpos et al., Crystal Growth & Design, 2013; COD 4510745). The relaxed volume is 8.9% larger. In the measured cell, the relaxed fractional coordinates put every atom within 0.22 Å of its measured place."], "notes_on_the_results": {"notes": ["Relaxed CsPbBr₃: space group Pnma, 20 atoms in the primitive cell, 43.20 Å³ per atom, 4.46 g/cm³", "Neighbours: Cs has 8 Br at 3.74 to 4.10 Å [1 more Br at 4.67 Å]. Pb has 6 Br (2 at 3.07 and 4 at 3.08 Å) [PbBr₆ octahedron]. Br1 has 2 Pb at 3.07 Å (158° apart) and 2 Cs at 3.75 and 3.81 Å. Br2 has 2 Pb at 3.08 Å (153° apart) and 3 Cs (1 at 3.74, 1 at 4.07 and 1 at 4.10 Å).", "DFT ends in this structure both from the starting structure and from a learned potential's guess.", "Formation energy: −1.387 eV per atom, from bcc Cs (space group Im-3m), fcc Pb (space group Fm-3m) and solid Br₂ (space group Cmce).", "Magnetism: no moments survive from a start with parallel spins.", "Band gap (BEEF-vdW): 2.34 eV, direct, at Γ. Spin–orbit coupling, which is left out, may narrow this gap. In our tests on 186 insulators with lead, pooled over methods from PBE and r²SCAN to hybrids and G₀W₀, it took 0.3 eV off the gap in the median, and up to 1.4."]}, "run_times": {"this_calculation": ["VASP, BEEF-vdW single point, 2 runs (20 atoms, 8 k-points, spin-polarised, light settings): 1.9 to 2.2 min each on 32 vCPUs (AMD EPYC).", "The learned potential PET-OMat, finite-difference Hessian to precondition DFT's relaxation, 3 runs (20 atoms): 7 to 11 s each on 4 vCPUs (AMD EPYC), summing to 28 s.", "VASP, BEEF-vdW relaxation, 3 runs (20 atoms): from 8.6 min (4 k-points, 6 steps) to 10 min (8 k-points, 6 steps) on 32 vCPUs (AMD EPYC), summing to 28 min.", "VASP, BEEF-vdW single point with band energies (20 atoms, 18 k-points, bands at 51 k-points): 8.4 min on 32 vCPUs (AMD EPYC).", "Together these used 22 vCPU-hours."]}}